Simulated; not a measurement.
{"formula": "CrRh2Ir5", "space_group": "I4/mmm", "property": "plasma frequency and Fermi velocity", "method": {"name": "r²SCAN", "program": "The DFT code and BoltzTraP2 26.3.1", "known_error": "In our tests on 28 metals, its plasma frequencies missed the measured ones by 13% in the median and were mostly too high, most of all in the magnets Fe and FeSn, at 1.7 and 2.6 times the measured."}, "notes": ["BoltzTraP2 interpolated the bands from 8575 irreducible k-points. The sums over the Fermi surface are at 300 K, without spin–orbit coupling. The plasma frequency is Drude's, unscreened. All electrons are taken to have one mean free path λ, which isn't calculated. Correlations that make electrons heavier are left out.", "These are the figures of the magnetic order that is given, and can change much with that order.", "The remaining notes are on the crystal's structure and ground state.", "r²SCAN puts the magnetic metals Cr, Fe and Co too low in energy beside many of their compounds, so one that has been made can seem unstable, most of all where that element is among its competing phases.", "r²SCAN can give a metal moments that are too large, or that the real one lacks, and can choose the wrong order."], "structure": {"cell": {"a": 3.809, "c": 15.294}, "sites": [["Cr", "2a", 0, 0, 0], ["Rh", "4e", 0, 0, 0.2513], ["Ir", "2b", 0, 0, 0.5], ["Ir", "8g", 0, 0.5, 0.1233]], "relaxed_in": "r²SCAN", "starting_structure": "a calculated one from the Alexandria database"}, "values": {"plasma_frequency_eV": 7.09, "rms_fermi_velocity_1e5_m_per_s": 5.45, "resistivity_times_mean_free_path_1e-16_ohm_m2": 5.91, "lowest_plasma_frequency_eV": 6.14, "highest_plasma_frequency_eV": 7.52, "resistivity_times_mean_free_path_along_best_axis_1e-16_ohm_m2": 5.28, "resistivity_times_mean_free_path_along_worst_axis_1e-16_ohm_m2": 7.78, "spin_polarisation_of_current_percent": 42}, "ground_state": {"method": "r²SCAN", "program": "dft", "energy_above_hull_meV_per_atom": 11, "magnetic_order": "ferromagnetic"}, "notes_on_the_results": {"notes": ["The plasma frequency is 7.52 eV in the ab plane and 6.14 along c, with a root mean square of 7.09.", "The resistivity times λ is 5.28 × 10⁻¹⁶ Ω m² in the ab plane and 7.78 along c, with a harmonic mean of 5.91.", "The mean plasma frequency is 5.97 eV for the majority spin and 3.82 eV for the minority spin, which add in squares. In these sums the two spins have 0.48 and 0.41 states per eV and atom, with root-mean-square velocities of 6.25 and 4.33 × 10⁵ m/s. With one relaxation time, the current's spin polarisation is 42%, in favour of the majority spin."]}, "run_times": {"this_property": ["r²SCAN single point with band energies, 32 runs (8 atoms, 784 k-points, spin-polarised): from 13 s (bands at 72 k-points) to 29 s (bands at 536 k-points) on 16 vCPUs (AMD EPYC), summing to 12 min.", "BoltzTraP2, band interpolation and Boltzmann transport, 5 runs (8 atoms): from 12 s (22 bands, 72 irreducible k-points) to 1.7 min (23 bands, 3,159 irreducible k-points) on 4 vCPUs (AMD EPYC), summing to 2.8 min.", "BoltzTraP2, band interpolation and Boltzmann transport (8 atoms, 23 bands, 8,575 irreducible k-points): 9.2 min on 32 vCPUs (AMD EPYC).", "Together these used 8.3 vCPU-hours."]}}